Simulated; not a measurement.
{"formula": "Si3N4", "space_group": "P6_3/m", "property": "a dopant's or impurity's charge states, levels and formation energy", "of": {"defect": "interstitial Au"}, "series": ["Guests between the atoms in Si3N4 (P6_3/m)", "Au between the atoms in different crystals"], "results": {"r²SCAN": {"method": {"name": "r²SCAN supercell at one k-point, searched from several starting structures in PBEsol, with more supplied afterwards, corrected for its size, and set against HSE06's band edges, with the energies of the states that are stable or nearly so from a larger supercell of 168 atoms", "program": "VASP 6.6.1 for the supercells and the alignment of the band edges, and our DFT code for the host's permittivities, gap in HSE06 and competing phases, with our own scripts for the search, the relaxations and the size correction", "known_error": "As it's run here, against 10 measured levels of interstitials (all in Si or Ge), this method was 0.08 eV off on average, or 7% of the gap (18% at worst), where guessing mid-gap is 27% off. Any that it didn't find in the gap (2) count as at its edge. That passed our mark. As it's run here, against 33 measured levels of 4d and 5d metals on a site (21 in Si or Ge), this method was 0.18 eV off on average, or 14% of the gap (35% at worst), and mostly too high, where guessing mid-gap is 26% off. Any that it didn't find in the gap (5) count as at its edge. That passed our mark. The tests of the method as it's run here weren't blind: the calculation, and our rules for which values count, were refined after results on those cases had been seen, though nothing was fitted to them. Formation energies were checked only for 8 interstitial 3d metals in Si, and were 0.43 eV (16%) from measured ones on average, and mostly too low.", "formation_energies": "They are VASP's, all lowered by 0.02 eV, which is our DFT code's difference from it on single points at a charge of +1, each with its own elements. That is because VASP's PAW files here are lighter."}, "values": {"host_band_gap_in_HSE06_eV": 5.77, "stable_charges": [1, 0, -1, -3], "further_charges_may_be_stable": true, "transition_levels": [{"charges": "+1/0", "above_valence_band_eV": 3.19, "below_conduction_band_eV": 2.58}, {"charges": "0/-1", "above_valence_band_eV": 3.39, "below_conduction_band_eV": 2.37}, {"charges": "-1/-3", "above_valence_band_eV": 5.46, "below_conduction_band_eV": 0.31}], "formation_energy_with_fermi_level_at_valence_band_top_eV": {"+2": 1.71, "+1": 1.61, "0": 4.8, "-1": 8.2, "-2": 13.99, "-3": 19.11}, "formation_energy_with_fermi_level_in_mid_gap_eV": 4.5, "growth_for_these_energies": {"favours_the_defect": "most", "chemical_potentials_from_elements_at_0_K_eV": {"Au": 0.0}, "in_equilibrium_with": ["elemental Au"]}, "unpaired_electrons": {"+1": 0, "0": 1, "-1": 0, "-3": 0}, "capture_of_a_carrier": {"charge_before": 0, "captures": "hole", "zero_phonon_line_eV": 3.19, "relaxation_energy_eV": 0.92, "mean_phonon_energy_meV": 74, "huang_rhys_factor": 12.5, "classical_barrier_to_nonradiative_capture_eV": 1.4, "emission_peak_if_radiative_eV": 2.27, "emission_width_at_300_K_eV": 0.65}}, "bader_charges": {"method": "Bader's partition of r²SCAN's density in our DFT code, on VASP's structures and spins, in units of e. They are usually much smaller than formal charges.", "doubt": "For this defect, or for many in silicon, our DFT code warned of the partition, or left some electrons in basins without a nucleus. So all these charges may be far off.", "by_the_cell's_charge": {"+1": {"guest": 0.32, "nearest_neighbours": [{"element": "Si", "count": 3, "mean_charge": 3.2, "in_the_perfect_crystal": 3.22}, {"element": "N", "count": 9, "mean_charge": -2.36, "in_the_perfect_crystal": -2.41}]}, "0": {"guest": -0.22, "nearest_neighbours": [{"element": "Si", "count": 9, "mean_charge": 3.2, "in_the_perfect_crystal": 3.22}, {"element": "N", "count": 9, "mean_charge": -2.38, "in_the_perfect_crystal": -2.41}]}, "−1": {"guest": -0.74, "nearest_neighbours": [{"element": "Si", "count": 9, "mean_charge": 3.19, "in_the_perfect_crystal": 3.22}, {"element": "N", "count": 9, "mean_charge": -2.39, "in_the_perfect_crystal": -2.41}]}, "−3": {"guest": -0.75, "nearest_neighbours": [{"element": "Si", "count": 5, "mean_charge": 2.85, "in_the_perfect_crystal": 3.22}, {"element": "N", "count": 9, "mean_charge": -2.4, "in_the_perfect_crystal": -2.41}]}}}, "second_code": {"method": "Our DFT code repeated the stable states in r²SCAN as single points on VASP's structures and spins, with its own PAW files and its own energies of the elements. It then searched each for a lower electronic state, with the spin free and the atoms held. The structures, the band edges, any change in a larger supercell and any hydrogen-like estimate are taken from the first calculation, so those aren't checked.", "levels_above_valence_band": {"(+1/0)": {"VASP_eV": 3.19, "dft_eV": 3.21, "difference_as_percent_of_the_gap": 0.3}, "(0/−1)": {"VASP_eV": 3.39, "dft_eV": 3.4, "difference_as_percent_of_the_gap": 0.1}, "(−1/−3)": {"VASP_eV": 5.46, "dft_eV": 5.43, "difference_as_percent_of_the_gap": -0.5}}, "formation_energy_from_the_elements_in_mid_gap": {"VASP_eV": 4.52, "dft_eV": 4.5, "difference_as_percent": -0.4}, "search_by_charge": {"+1": "It found no state more than 0.05 eV lower.", "0": "It found no state more than 0.05 eV lower.", "−1": "It found no state more than 0.05 eV lower.", "−3": "It found no state more than 0.05 eV lower."}}, "g0w0": {"method": "Our DFT code ran G₀W₀ from r²SCAN, without spin–orbit coupling, on the host's own cell, with a k-mesh of 5×2×2, and on the defect's closed shells, with the supercell's 84 sites and one k-point. A closed shell's quasiparticle gives the level with the atoms held, and our own code corrects that for the cell's size, taking its charge as a point. VASP's energy of the relaxation that follows is added where an electron leaves, and subtracted where one arrives. A level that takes several electrons at once is the mean of its steps. These levels weren't converged in the cell's size or checked against measurements, and a d or f level can depend strongly on the functional from which G₀W₀ starts.", "host's_gap_eV": 6.63, "levels": {"(+1/0)": {"r²SCAN's_level_as_percent_of_HSE06's_gap": 55, "G₀W₀'s_level_above_its_valence_band_eV": 3.49, "as_percent_of_its_gap": 53, "steps": [{"from_charge": 1, "to_charge": 0, "G₀W₀'s_level_with_the_atoms_held_eV": 4.46, "r²SCAN's_relaxation_energy_eV": 0.97, "change_in_a_larger_supercell_eV": 0.01}]}, "(0/−1)": {"r²SCAN's_level_as_percent_of_HSE06's_gap": 59, "G₀W₀'s_level_above_its_valence_band_eV": 3.66, "as_percent_of_its_gap": 55, "steps": [{"from_charge": -1, "to_charge": 0, "G₀W₀'s_level_with_the_atoms_held_eV": 2.92, "r²SCAN's_relaxation_energy_eV": 0.73, "change_in_a_larger_supercell_eV": 0.01}]}, "(−1/−3)": {"r²SCAN's_level_as_percent_of_HSE06's_gap": 95, "G₀W₀'s_level_above_its_valence_band_eV": 5.91, "as_percent_of_its_gap": 89, "steps": [{"from_charge": -1, "to_charge": -2, "G₀W₀'s_level_with_the_atoms_held_eV": 7.25, "r²SCAN's_relaxation_energy_eV": 0.92, "change_in_a_larger_supercell_eV": 0.07}, {"from_charge": -3, "to_charge": -2, "G₀W₀'s_level_with_the_atoms_held_eV": 4.36, "r²SCAN's_relaxation_energy_eV": 0.98, "change_in_a_larger_supercell_eV": 0.07}]}}}}, "HSE06": {"method": {"name": "HSE06 supercell at one k-point, with the atoms relaxed from where r²SCAN left them after a search in PBEsol, and from the structures that were supplied afterwards, and corrected for its size, with r²SCAN's changes of energy in a larger supercell of 168 atoms", "program": "Our DFT code, after the semilocal runs in VASP 6.6.1, with our own scripts for the search, the relaxations and the size correction", "known_error": "As it's run here, against 9 measured levels of interstitials (all in Si or Ge), this method was 0.13 eV off on average, or 12% of the gap (28% at worst), where guessing mid-gap is 26% off. Any that it didn't find in the gap (2) count as at its edge. That missed our pass mark, since it lacked over a fifth of the levels. It gave no value for 1 more. As it's run here, against 33 measured levels of 4d and 5d metals on a site (21 in Si or Ge), this method was 0.12 eV off on average, or 10% of the gap (32% at worst), and mostly too high, where guessing mid-gap is 26% off. Any that it didn't find in the gap (6) count as at its edge. That passed our mark. The tests of the method as it's run here weren't blind: the calculation, and our rules for which values count, were refined after results on those cases had been seen, though nothing was fitted to them."}, "values": {"host_band_gap_eV": 5.77, "stable_charges": [1, 0, -1, -3], "further_charges_may_be_stable": true, "transition_levels": [{"charges": "+1/0", "above_valence_band_eV": 3.3, "below_conduction_band_eV": 2.47}, {"charges": "0/-1", "above_valence_band_eV": 3.44, "below_conduction_band_eV": 2.32}, {"charges": "-1/-3", "above_valence_band_eV": 5.35, "below_conduction_band_eV": 0.41}]}}, "DD-RSH-CAM": {"method": {"name": "DD-RSH-CAM supercell at one k-point, with the atoms relaxed from where r²SCAN left them after a search in PBEsol, and from the structures that were supplied afterwards, and corrected for its size, with r²SCAN's changes of energy in a larger supercell of 168 atoms", "program": "Our DFT code, after the semilocal runs in VASP 6.6.1, with our own scripts for the search, the relaxations and the size correction", "known_error": "As it's run here, against 9 measured levels of interstitials (all in Si or Ge), this method was 0.23 eV off on average, or 20% of the gap (54% at worst), and mostly too high, where guessing mid-gap is 26% off. Any that it didn't find in the gap (2) count as at its edge. That missed our pass mark, since it lacked over a fifth of the levels. It gave no value for 1 more. As it's run here, against 31 measured levels of 4d and 5d metals on a site (21 in Si or Ge), this method was 0.17 eV off on average, or 13% of the gap (32% at worst), and mostly too high, where guessing mid-gap is 25% off. Any that it didn't find in the gap (6) count as at its edge. That passed our mark. It gave no value for 2 more. The tests of the method as it's run here weren't blind: the calculation, and our rules for which values count, were refined after results on those cases had been seen, though nothing was fitted to them."}, "values": {"host_band_gap_eV": 6.87, "stable_charges": [2, 1, 0, -1, -3], "further_charges_may_be_stable": true, "transition_levels": [{"charges": "+2/+1", "above_valence_band_eV": 0.06, "below_conduction_band_eV": 6.82}, {"charges": "+1/0", "above_valence_band_eV": 4.14, "below_conduction_band_eV": 2.74}, {"charges": "0/-1", "above_valence_band_eV": 4.34, "below_conduction_band_eV": 2.53}, {"charges": "-1/-3", "above_valence_band_eV": 6.1, "below_conduction_band_eV": 0.77}]}}}, "formation_energy_from_the_elements_in_mid_gap": {"about": "The guest comes from its element at 0 K, and any atom that it replaces returns to its own, so no compound limits their chemical potentials. The Fermi level is in the middle of HSE06's gap, and each method has its own lowest charge there. The elements have r²SCAN's structures and magnetic orders in each method, but for weak moments and moves worth under 0.05 eV, and any change that r²SCAN found in a larger supercell is added in each. Unless it's noted otherwise, the r²SCAN and rev-vdW-DF2 values are VASP's, shifted by our DFT code's difference from it on single points in r²SCAN. The HSE06 value comes from the same code and supercells as its levels, with no dispersion forces. The rev-vdW-DF2 value comes from single points in VASP on r²SCAN's structures and spins, at each charge within 0.5 eV of the lowest in r²SCAN. HSE06's and rev-vdW-DF2's formation energies haven't been checked against measurements.", "r²SCAN": {"program": "VASP, shifted towards our DFT code", "charge": 1, "energy_eV": 4.5}, "HSE06": {"program": "our DFT code", "charge": 1, "energy_eV": 4.51, "by_charge_with_fermi_level_at_valence_band_top_eV": {"+1": 1.63, "0": 4.93, "−1": 8.37, "−3": 19.08}}, "rev-vdW-DF2": {"program": "VASP, shifted towards our DFT code", "charge": 1, "energy_eV": 4.25}, "agreement": {"on_the_sign": "they agree", "spread_eV": 0.26, "spread_as_percent_of_the_mean_size": 6}}, "explaining_quantities": {"about": "These are for the first supercell, and the charges that came out stable, except those whose energy is only an estimate. Each functional relaxes from the last one's structure, and stops once it's predicted to gain under 8 meV more (16 in r²SCAN, after its first step), so distances may be a few hundredths of an Å off its own minimum, or still the last one's. One k-point can split bonds that should be equal, by as much as 6% for a soft centre in a narrow gap, and so a splitting of that size doesn't show a real distortion. A guest's move off its site may be false too. Orbitals are Kohn–Sham ones at the supercell's one k-point, which misses the band edges, and count from that functional's own valence-band top with no correction for the cell's charge, so they aren't transition levels. The nearest atoms needn't all be bonded.", "host_band_edges_on_r²SCAN's_structure_with_the_mean_potentials_aligned": {"r²SCAN": {"valence_band_top_eV": 0.0, "conduction_band_bottom_eV": 4.98}, "HSE06": {"valence_band_top_eV": -0.69, "conduction_band_bottom_eV": 5.08}}, "host_static_permittivity_in_r²SCAN_principal_values": [7.8, 7.8, 7.8], "r²SCAN": {"moments_and_shares": "within VASP's atomic spheres", "by_charge": {"+1": {"nearest_atoms_Å": {"N": [2.37, 2.37, 2.37, 2.86, 2.86, 2.86, 2.86, 2.86, 2.86], "Si": [2.75, 2.75, 2.75]}, "largest_move_of_a_host_atom_Å": 0.07, "the_cell's_moment_μB": 0, "highest_filled_orbital": {"eV": -0.21, "percent_on_the_guest": 22}, "lowest_empty_orbital": {"eV": 3.22, "percent_on_the_guest": 55}}, "0": {"no_atom_moved_in_this_functional": true, "nearest_atoms_Å": {"N": [2.54, 2.54, 2.54, 2.88, 2.88, 2.88, 2.88, 2.88, 2.88], "Si": [2.68, 2.69, 2.69]}, "largest_move_of_a_host_atom_Å": 0.14, "the_cell's_moment_μB": 1, "moment_on_the_guest_μB": 0.34, "highest_filled_orbital": {"eV": 2.25, "percent_on_the_guest": 52}, "lowest_empty_orbital": {"eV": 2.84, "percent_on_the_guest": 54}}, "-1": {"nearest_atoms_Å": {"Si": [2.62, 2.62, 2.62], "N": [2.64, 2.65, 2.65, 2.91, 2.92, 2.91, 2.92, 2.92, 2.92]}, "largest_move_of_a_host_atom_Å": 0.25, "the_cell's_moment_μB": 0, "highest_filled_orbital": {"eV": 2.2, "percent_on_the_guest": 50}, "lowest_empty_orbital": {"eV": 5.25, "percent_on_the_guest": 9}}, "-3": {"nearest_atoms_Å": {"Si": [2.57, 2.64, 2.64, 2.67, 2.94], "N": [2.67, 2.75, 2.88, 2.89, 2.89, 2.9, 2.95]}, "largest_move_of_a_host_atom_Å": 0.91, "the_cell's_moment_μB": 0, "highest_filled_orbital": {"eV": 2.71, "percent_on_the_guest": 21}, "lowest_empty_orbital": {"eV": 4.8, "percent_on_the_guest": 20}}}}, "HSE06": {"moments_and_shares": "Hirshfeld's and Voronoi's, in our DFT code", "by_charge": {"+1": {"nearest_atoms_Å": {"N": [2.36, 2.36, 2.36, 2.85, 2.85, 2.85, 2.86, 2.86, 2.86], "Si": [2.74, 2.74, 2.74]}, "largest_move_of_a_host_atom_Å": 0.07, "the_cell's_moment_μB": 0, "highest_filled_orbital": {"eV": -0.22, "percent_on_the_guest": 14}, "lowest_empty_orbital": {"eV": 4.34, "percent_on_the_guest": 39}}, "0": {"nearest_atoms_Å": {"N": [2.53, 2.53, 2.53, 2.87, 2.87, 2.87, 2.88, 2.88, 2.88], "Si": [2.7, 2.7, 2.7]}, "largest_move_of_a_host_atom_Å": 0.13, "the_cell's_moment_μB": 1, "moment_on_the_guest_μB": 0.41, "highest_filled_orbital": {"eV": 2.81, "percent_on_the_guest": 41}, "lowest_empty_orbital": {"eV": 3.99, "percent_on_the_guest": 41}}, "-1": {"nearest_atoms_Å": {"Si": [2.62, 2.62, 2.62], "N": [2.65, 2.65, 2.65, 2.92, 2.92, 2.92, 2.93, 2.93, 2.93]}, "largest_move_of_a_host_atom_Å": 0.25, "the_cell's_moment_μB": 0, "highest_filled_orbital": {"eV": 2.5, "percent_on_the_guest": 39}, "lowest_empty_orbital": {"eV": 6.01, "percent_on_the_guest": 7}}, "-3": {"nearest_atoms_Å": {"Si": [2.58, 2.65, 2.66, 2.68, 2.92], "N": [2.66, 2.73, 2.89, 2.89, 2.89, 2.91, 2.97]}, "largest_move_of_a_host_atom_Å": 0.91, "the_cell's_moment_μB": 0, "highest_filled_orbital": {"eV": 2.97, "percent_on_the_guest": 17}, "lowest_empty_orbital": {"eV": 5.61, "percent_on_the_guest": 13}}}}, "DD-RSH-CAM": {"moments_and_shares": "Hirshfeld's and Voronoi's, in our DFT code", "by_charge": {"+2": {"nearest_atoms_Å": {"N": [2.37, 2.37, 2.38, 2.39, 2.59, 2.59], "Si": [2.83, 2.83, 2.85, 2.85, 2.87, 2.87]}, "largest_move_of_a_host_atom_Å": 0.14, "the_cell's_moment_μB": 1, "moment_on_the_guest_μB": 0.39, "highest_filled_orbital": {"eV": -0.4, "percent_on_the_guest": 8}, "lowest_empty_orbital": {"eV": 2.15, "percent_on_the_guest": 40}}, "+1": {"nearest_atoms_Å": {"N": [2.36, 2.36, 2.36, 2.84, 2.84, 2.84, 2.85, 2.85, 2.85], "Si": [2.75, 2.75, 2.75]}, "largest_move_of_a_host_atom_Å": 0.07, "the_cell's_moment_μB": 0, "highest_filled_orbital": {"eV": -0.25, "percent_on_the_guest": 11}, "lowest_empty_orbital": {"eV": 5.59, "percent_on_the_guest": 39}}, "0": {"nearest_atoms_Å": {"N": [2.53, 2.53, 2.53, 2.87, 2.87, 2.87, 2.87, 2.87, 2.87], "Si": [2.71, 2.71, 2.71]}, "largest_move_of_a_host_atom_Å": 0.13, "the_cell's_moment_μB": 1, "moment_on_the_guest_μB": 0.41, "highest_filled_orbital": {"eV": 3.28, "percent_on_the_guest": 42}, "lowest_empty_orbital": {"eV": 5.33, "percent_on_the_guest": 41}}, "-1": {"nearest_atoms_Å": {"Si": [2.62, 2.63, 2.63], "N": [2.64, 2.64, 2.65, 2.91, 2.91, 2.91, 2.92, 2.92, 2.92]}, "largest_move_of_a_host_atom_Å": 0.25, "the_cell's_moment_μB": 0, "highest_filled_orbital": {"eV": 3.01, "percent_on_the_guest": 40}, "lowest_empty_orbital": {"eV": 7.13, "percent_on_the_guest": 6}}, "-3": {"nearest_atoms_Å": {"Si": [2.59, 2.66, 2.68, 2.7, 2.92], "N": [2.65, 2.72, 2.88, 2.89, 2.89, 2.9, 2.97]}, "largest_move_of_a_host_atom_Å": 0.91, "the_cell's_moment_μB": 0, "highest_filled_orbital": {"eV": 3.33, "percent_on_the_guest": 19}, "lowest_empty_orbital": {"eV": 6.77, "percent_on_the_guest": 12}}}}}, "structure": {"host": {"relaxed_in": "r²SCAN", "relaxed_by": "our DFT code", "cell": {"a": 7.606, "c": 2.906}, "sites": [["Si", "6h", 0.1754, 0.406, 0.25], ["N", "2c", "1/3", "2/3", 0.25], ["N", "6h", 0.3303, 0.2991, 0.25]], "starting_structure": "a measured one from the Crystallography Open Database"}, "defect_in_r²SCAN": {"supercell_vectors_Å": [[3.803, -6.587, 5.812], [-7.606, 0.0, 5.812], [-3.803, -6.587, -5.812]], "the_16_nearest_atoms_from_the_guest_by_charge_Å": {"+1": [["N", -1.35, -1.95, 0.0], ["N", 2.36, -0.2, 0.01], ["N", -1.01, 2.14, 0.0], ["Si", -2.49, 1.15, 0.0], ["Si", 0.25, -2.73, 0.0], ["Si", 2.25, 1.58, 0.0], ["N", -2.45, 0.2, -1.46], ["N", 1.4, 2.02, -1.45], ["N", 1.05, -2.22, -1.46], ["N", -2.45, 0.2, 1.46], ["N", 1.4, 2.02, 1.46], ["N", 1.05, -2.22, 1.46], ["Si", -0.21, 2.7, -1.47], ["Si", 2.44, -1.17, -1.47], ["Si", -2.24, -1.53, -1.47], ["Si", -0.2, 2.7, 1.48]], "0": [["N", -1.44, -2.08, 0.01], ["N", -1.09, 2.29, 0.01], ["N", 2.53, -0.21, 0.01], ["Si", 0.23, -2.67, 0.01], ["Si", 2.2, 1.53, 0.01], ["Si", -2.43, 1.14, 0.01], ["N", 1.07, -2.24, -1.46], ["N", 1.4, 2.05, -1.46], ["N", -2.48, 0.19, -1.46], ["N", 1.07, -2.24, 1.47], ["N", 1.4, 2.05, 1.47], ["N", -2.47, 0.19, 1.47], ["Si", 2.45, -1.17, -1.46], ["Si", -2.24, -1.54, -1.46], ["Si", -0.21, 2.71, -1.45], ["Si", 2.45, -1.17, 1.47]], "-1": [["Si", -0.21, 2.61, -0.02], ["Si", -2.16, -1.49, -0.02], ["Si", 2.37, -1.13, -0.02], ["N", 1.52, 2.17, -0.02], ["N", 1.12, -2.4, -0.02], ["N", -2.64, 0.23, -0.02], ["N", -1.1, 2.27, 1.45], ["N", -1.42, -2.09, 1.45], ["N", 2.52, -0.18, 1.45], ["N", -1.1, 2.26, -1.49], ["N", 2.51, -0.18, -1.49], ["N", -1.4, -2.08, -1.49], ["Si", -2.46, 1.18, 1.43], ["Si", 0.21, -2.72, 1.43], ["Si", 2.25, 1.55, 1.43], ["Si", -2.47, 1.18, -1.48]], "-3": [["Si", -1.97, -1.65, -0.01], ["Si", 0.02, 2.64, -0.01], ["Si", -2.11, 1.15, 1.11], ["Si", -2.11, 1.16, -1.14], ["N", 1.72, 2.05, -0.02], ["N", 1.36, -2.39, -0.01], ["N", -0.77, 2.33, 1.51], ["N", -1.14, -2.2, -1.48], ["N", -1.16, -2.21, 1.46], ["N", -0.77, 2.34, -1.53], ["Si", 2.67, -1.21, -0.02], ["N", -2.94, -0.2, -0.02], ["N", 2.69, -0.24, -1.46], ["N", 2.71, -0.24, 1.43], ["Si", 0.48, -2.78, 1.45], ["Si", 0.48, -2.79, -1.47]]}}}, "notes": {"on all the methods": ["Charges from +3 to −3 were calculated, in a supercell of 84 atoms whose images lie 9.6 Å apart. There, at one mean-value k-point, away from Γ, VASP relaxed 70 defect structures with PBEsol, and then, with r²SCAN, the best at each charge that the defect held. A relaxation stops, often at its first step in the second functional, once it is predicted to gain under 4 meV more in the first or 8 meV in the second (16 after its first step), and that gain is counted. One that runs out of steps may have up to 50 meV left. The size correction (after Kumagai and Oba) uses a static permittivity of 7.7 to 7.8 by axis. Of the structures in PBEsol, 48 began from random places, at charges of +2, +1, 0 and −1, and two of these came to no usable end. Where PBEsol left other forms near the best there, the lowest few were relaxed in r²SCAN too. Last, eight in PBEsol began from the best structure of a nearby charge. That stage found no clearly lower state that is counted. Since the first supercell's size can decide between close structures, three more of them, at charges of +1, 0 and −1, were relaxed in r²SCAN in a larger one too. No clearly lower state came of that. After all that, two more structures were supplied, since other runs of ours suggested a lower state or a further stable charge. At −2 and −3 there were two from a separate search of ours for the same defect, in r²SCAN and HSE06, whose moves of the atoms were copied from a wider supercell. Each was relaxed in r²SCAN in the first supercell and, if it was sound there, in the larger one, which decides. At −2 and −3 it gave the only state that the defect holds by itself in r²SCAN. This study's search in PBEsol hadn't reached −2 and −3. No such find was supplied at other charges, whose changes in the larger supercell stay as they were.", "But for what was supplied, only its likeliest places and some random ones were calculated, so a lower one may have been missed.", "A guest that takes a host atom's site, and leaves that atom between the others, can count as this defect too, but the search often misses such forms. The values aren't compared with those of the two as separate defects, which may cost less.", "Only the nearest neighbours are listed, so longer bonds may be left out.", "Every value leaves out spin–orbit coupling, which in r²SCAN hardly changes the host's gap. It is strong in the 5d shell of Au, so any level or spin that involves that shell is less sure.", "The host was relaxed with its symmetry kept. On a coarser k-mesh that both codes took, VASP's gap with the supercell's PAW files differs from our DFT code's in HSE06 by −0.003 eV (−0.1%), and in DD-RSH-CAM by +0.005 eV (+0.1%).", "DD-RSH-CAM's share of exact exchange comes from the electronic permittivity in r²SCAN, and wasn't made self-consistent. Fitted to the screening in the random-phase approximation on r²SCAN's bands, its inverse range is 1.46 Å⁻¹.", "The search can still miss a lower structure. In 91 settled defects of a random sample, twelve further random starting structures at each charge that they held lowered the least energy at some Fermi level by over 0.1 eV in 11, in r²SCAN's first supercell. The median of those falls was 0.4 eV (17% of the gap), and the largest 1.9 eV. Counting unstable charges too, 27 of 424 states fell by over 0.1 eV. This record's values include no such further random structures.", "To scale any error here, 0.1 eV is 1.7% of this crystal's gap in HSE06. The tests and other runs of ours that the methods' notes cite mostly used earlier builds of the programs."], "on r²SCAN": ["Aligned by the mean electrostatic potential, HSE06's valence-band top lies 0.69 eV below r²SCAN's, and its conduction-band bottom 0.10 eV above r²SCAN's, whose gap is 4.98 eV with the supercell's settings. Unless it is said below, a deep level stays put while those edges move, so its depth changes by that edge's shift.", "With r²SCAN, VASP also relaxed the states that are stable or nearly so in a larger supercell, of 168 atoms whose images lie 13.2 Å apart, and corrected them likewise. That changed their energies by +0.05 eV at +2, +0.01 eV at +1, +0.03 eV at 0, +0.04 eV at −1, +0.12 eV at −2 and +0.19 eV at −3. The results include those changes, while the structures and the relaxation that follows a capture are the first cell's. Any other charge takes the change of the nearest one that was repeated. Counting from the valence-band top, the first cell alone gave (+1/0) at 3.17 eV; (0/−1) at 3.38 eV; (−1/−3) at 5.38 eV.", "The level (−1/−3) takes more than one electron at once (negative U), and there the charge −2 lies 0.34 eV higher.", "At a charge of +1, it has 9 N at 2.37 to 2.86 Å and 3 Si at 2.75 Å. At a charge of 0, with one unpaired electron and 49% of the atoms' spin on one Au, it has 9 N at 2.54 to 2.88 Å and 9 Si at 2.68 to 3.09 Å. At a charge of −1, it has 9 Si at 2.62 to 3.11 Å and 9 N at 2.64 to 2.92 Å. At a charge of −3, it has 5 Si at 2.57 to 2.94 Å and 9 N at 2.67 to 3.07 Å, and one N atom has moved 0.9 Å away from it.", "At a charge of +3 it or the atoms near it can rearrange, but the best such structure that was found misses being stable by 0.58 eV where it comes nearest: it has 6 N at 2.33 to 2.54 Å.", "The atoms then move, by 1.4 amu^½ Å in mass-weighted distance, and give 0.92 eV to phonons, so the emission peaks at 2.27 eV. Of that relaxation, 0.26 eV is the correction for the cell's size, mostly for the ions' polarisation beyond it. The motion and its forces are only those within the cell. By the forces that set off that motion, the phonons' mean energy is 74 meV, and so the Huang–Rhys factor is 12. That makes the band 0.61 eV wide at half its height in the cold, and 0.65 eV at 300 K. The two states' parabolas cross 1.4 eV up, which is the classical barrier to capture without light. Any error in HSE06's gap passes into these energies. Stiff modes rule the phonons' mean energy, so the Huang–Rhys factor is a lower bound. This isn't the light of a transition within Au's own d or f shells, which wasn't calculated. The hole is taken from its band's edge, though by this method it first traps itself in this crystal, by 0.16 eV, which would lower the zero-phonon line by as much. In our tests of an earlier version of this method in GaN, emission peaks were 0.15 to 0.9 eV too low, or 4 to 26% of its gap.", "Where Au has a partly filled d or f shell, its levels are less sure, since r²SCAN misplaces such a shell. The study stops at a charge of −3, though the defect may have room for more electrons. So a level may be missing, and the formation energy too high where the Fermi level is high.", "These numbers aren't settled, and are only for information. With the Fermi level at the valence-band top, the formation energy came out at 2.20 eV at a charge of +3.", "By this method, the last electron at a charge of −3 is bound hardly more deeply, if at all, than one that traps itself in the perfect crystal, which gains perhaps 0.28 eV with its self-interaction avoided. So it may belong or pass to the host, and that charge may not be stable. The charge 0 is stable by only 0.10 eV, which is within this method's error, so it may not be stable at all. HSE06 often makes so wide a gap too narrow, by a few tenths of an eV or, in the widest, by over 2 eV, so levels may lie further from one edge or both than is given, and one just inside the true gap may be missed. The edges' error also passes into the formation energies of charged states, and of those with a shallow or localised carrier.", "The chemical potentials rest on energies at 0 K in r²SCAN, by our DFT code, of the elements, the host and any competing phases, each relaxed within its symmetry and searched for lower magnetic states in small cells. Those phases were picked from lists of known and predicted crystals by earlier calculations and learned potentials' estimates, so one may have been missed. Unmeasured cells that seem to be only the host with a little of the guest weren't counted."], "on HSE06": ["Our DFT code then relaxed the perfect cell and seven of the defect's structures in HSE06, on the same lattice. The perfect cell's atoms hardly moved. The valence-band top and the gap of 5.77 eV are HSE06's by our DFT code for the crystal's own cell, whose atoms were relaxed likewise, but on a k-mesh and with its symmetry kept. That hardly changed the gap.", "At each structure's end our DFT code searched for a lower electronic state, with the net spin free. The atoms were held in that search, so it can miss a state that is lower only once they have moved. For the states that count it found none more than 0.03 eV lower.", "Last, this hybrid relaxed the defect straight from each supplied structure. At −2 and −3 that gave the state that counts, whose gain on relaxing is from there.", "With r²SCAN, VASP also relaxed the states that are stable or nearly so in a larger supercell, of 168 atoms whose images lie 13.2 Å apart, and corrected them likewise. That changed their energies by +0.05 eV at +2, +0.01 eV at +1, +0.03 eV at 0, +0.04 eV at −1, +0.12 eV at −2 and +0.19 eV at −3. HSE06 wasn't run in that cell, and its energies at those charges are given the same changes. Any other charge takes the change of the nearest one that was repeated.", "As the Fermi level rises through the gap, the defect's charge goes from +1 to 0, then −1, then −3. (+1/0) lies 3.30 eV above the valence-band top and 2.47 eV below the conduction-band bottom. (0/−1) lies 3.44 eV above the valence-band top and 2.32 eV below the conduction-band bottom. (−1/−3) lies 5.35 eV above the valence-band top and 0.41 eV below the conduction-band bottom. It takes more than one electron at once (negative U), and there the charge −2 lies 0.40 eV higher.", "At a charge of +1, it has 9 N at 2.36 to 2.86 Å and 3 Si at 2.74 Å. At a charge of 0, with one unpaired electron and 41% of the atoms' spin on one Au, it has 9 N at 2.53 to 2.88 Å and 6 Si at 2.70 to 3.08 Å. At a charge of −1, it has 9 Si at 2.62 to 3.10 Å and 9 N at 2.65 to 2.93 Å. At a charge of −3, it has 5 Si at 2.58 to 2.92 Å and 9 N at 2.66 to 3.05 Å, and one N atom has moved 0.9 Å away from it.", "The defect's own relaxation in HSE06 gained 0.21 eV at +3, 0.05 eV at +2, 0.00 eV at +1, 0.01 eV at 0, 0.01 eV at −1, 0.00 eV at −2 and 0.00 eV at −3.", "At a charge of 0 the defect can capture a hole from the valence-band top, which frees 3.30 eV. Of that relaxation, 0.25 eV is the correction for the cell's size, mostly for the ions' polarisation beyond it. The motion and its forces are only those within the cell. By the forces that set off that motion, the phonons' mean energy is 73 meV, and so the Huang–Rhys factor is 12. That makes the band 0.60 eV wide at half its height in the cold, and 0.63 eV at 300 K. The two states' parabolas cross 1.7 eV up, which is the classical barrier to capture without light. Any error in HSE06's gap passes into these energies. Stiff modes rule the phonons' mean energy, so the Huang–Rhys factor is a lower bound. This isn't the light of a transition within Au's own d or f shells, which wasn't calculated. This hybrid's light, as it's calculated here, wasn't checked against measurement.", "Where Au has a partly filled d or f shell, its levels are less sure, since its starting structures and spins come mostly from semilocal functionals, and a hybrid too can misplace such a shell. The study stops at a charge of −3, though the defect may have room for more electrons. So a level may be missing where the Fermi level is high.", "The charge 0 is stable by only 0.07 eV, which is within this method's error, so it may not be stable at all. In the study in r²SCAN, the last electron at a charge of −3 is bound hardly more deeply, if at all, than one that traps itself in the perfect crystal, which gains perhaps 0.28 eV with its self-interaction avoided. So it may belong or pass to the host, and that charge may not be stable. HSE06 often makes so wide a gap too narrow, by a few tenths of an eV or, in the widest, by over 2 eV, so levels may lie further from one edge or both than is given, and one just inside the true gap may be missed."], "on DD-RSH-CAM": ["Our DFT code then relaxed the perfect cell and seven of the defect's structures in DD-RSH-CAM, on the same lattice. The perfect cell's atoms moved by up to 0.01 Å, which gained 0.00 eV, and the defect's structures were given the same moves beforehand. The valence-band top and the gap of 6.87 eV are DD-RSH-CAM's by our DFT code for the crystal's own cell, whose atoms were relaxed likewise, but on a k-mesh and with its symmetry kept. That hardly changed the gap. DD-RSH-CAM's share of exact exchange falls from 100% at short range to 25% at long range, which is the inverse of the crystal's electronic permittivity, and is half way between at 0.3 Å.", "At each structure's end our DFT code searched for a lower electronic state, with the net spin free. The atoms were held in that search, so it can miss a state that is lower only once they have moved. For the states that count it found none more than 0.03 eV lower.", "Last, this hybrid relaxed the defect straight from each supplied structure. At −2 and −3 that gave the state that counts, whose gain on relaxing is from there.", "With r²SCAN, VASP also relaxed the states that are stable or nearly so in a larger supercell, of 168 atoms whose images lie 13.2 Å apart, and corrected them likewise. That changed their energies by +0.05 eV at +2, +0.01 eV at +1, +0.03 eV at 0, +0.04 eV at −1, +0.12 eV at −2 and +0.19 eV at −3. DD-RSH-CAM wasn't run in that cell, and its energies at those charges are given the same changes. Any other charge takes the change of the nearest one that was repeated.", "It takes more than one electron at once (negative U), and there the charge −2 lies 0.43 eV higher.", "That puts (+1/0) 2.58 eV, (0/−1) 2.37 eV and (−1/−3) 0.31 eV below HSE06's conduction-band bottom.", "At a charge of +2, with one unpaired electron and 36% of the atoms' spin on one Au, it has 6 N at 2.37 to 2.59 Å and 6 Si at 2.83 to 2.87 Å. At a charge of +1, it has 9 N at 2.36 to 2.85 Å and 3 Si at 2.75 Å. At a charge of 0, with one unpaired electron and 41% of the atoms' spin on one Au, it has 9 N at 2.53 to 2.87 Å and 6 Si at 2.71 to 3.08 Å. At a charge of −1, it has 9 Si at 2.62 to 3.10 Å and 9 N at 2.64 to 2.92 Å. At a charge of −3, it has 6 Si at 2.59 to 3.16 Å and 9 N at 2.65 to 3.04 Å, and one N atom has moved 0.9 Å away from it.", "The defect's own relaxation in DD-RSH-CAM gained 0.30 eV at +3, 0.07 eV at +2, 0.01 eV at +1, 0.01 eV at 0, 0.01 eV at −1, 0.01 eV at −2 and 0.02 eV at −3.", "Of that relaxation, 0.25 eV is the correction for the cell's size, mostly for the ions' polarisation beyond it. The motion and its forces are only those within the cell. By the forces that set off that motion, the phonons' mean energy is 75 meV, and so the Huang–Rhys factor is 11. That makes the band 0.59 eV wide at half its height in the cold, and 0.63 eV at 300 K. The two states' parabolas cross 3.2 eV up, which is the classical barrier to capture without light. Any error in DD-RSH-CAM's gap passes into these energies. Stiff modes rule the phonons' mean energy, so the Huang–Rhys factor is a lower bound. This isn't the light of a transition within Au's own d or f shells, which wasn't calculated. This hybrid's light, as it's calculated here, wasn't checked against measurement.", "Where Au has a partly filled d or f shell, its levels are less sure, since its starting structures and spins come mostly from semilocal functionals, and a hybrid too can misplace such a shell. That near the valence-band top, and at so high a charge, (+2/+1) may not lie in the gap at all, given the error of the correction for the cell's size. The study stops at a charge of −3, though the defect may have room for more electrons. So a level may be missing where the Fermi level is high.", "The charge 0 is stable by only 0.10 eV, which is within this method's error, so it may not be stable at all. In the study in r²SCAN, the last hole at a charge of +2 is bound hardly more deeply, if at all, than one that traps itself in the perfect crystal, which gains 0.16 eV with its self-interaction avoided. So it may belong or pass to the host, and that charge may not be stable. In the study in r²SCAN, the last electron at a charge of −3 is bound hardly more deeply, if at all, than one that traps itself in the perfect crystal, which gains perhaps 0.28 eV with its self-interaction avoided. So it may belong or pass to the host, and that charge may not be stable."]}, "run_times": ["HSE06 single point, with a search for lower states, in our DFT code (84 atoms): 217 s on 8 vCPUs (AMD EPYC).", "HSE06 relaxation, with a search for lower states, in our DFT code, 3 runs (84 to 85 atoms): 79 to 484 s each on 8 vCPUs (AMD EPYC, Intel Xeon).", "HSE06 band edges of the host in our DFT code (14 atoms): 9 s on 16 vCPUs (AMD EPYC).", "HSE06 relaxation of the host's own cell in our DFT code (14 atoms): 15 s on 8 vCPUs (AMD EPYC).", "HSE06 band edges of the host in our DFT code (14 atoms): 36 s on 8 vCPUs (Intel Xeon).", "HSE06 relaxation, with a search for lower states, in our DFT code, 3 runs (85 atoms): 17 to 24 s each on one H200.", "HSE06 relaxation, with a search for lower states, in our DFT code, 2 runs (85 atoms): 15 to 31 s each on one H100.", "DD-RSH-CAM single point, with a search for lower states, in our DFT code (84 atoms): 264 s on 8 vCPUs (AMD EPYC).", "DD-RSH-CAM relaxation, with a search for lower states, in our DFT code, 3 runs (84 to 85 atoms): 142 to 949 s each on 8 vCPUs (AMD EPYC).", "DD-RSH-CAM band edges of the host in our DFT code (14 atoms): 12 s on 16 vCPUs (AMD EPYC).", "DD-RSH-CAM relaxation of the host's own cell in our DFT code (14 atoms): 55 s on 8 vCPUs (Intel Xeon).", "DD-RSH-CAM band edges of the host in our DFT code (14 atoms): 49 s on 8 vCPUs (Intel Xeon).", "DD-RSH-CAM relaxation, with a search for lower states, in our DFT code, 5 runs (85 atoms): 27 to 39 s each on one H200.", "HSE06 single point, with a search for lower states, in our DFT code (85 atoms): 17 s on one H200.", "DD-RSH-CAM single point, with a search for lower states, in our DFT code (85 atoms): 13 s on one H200.", "HSE06 single point of a reference in our DFT code (1 atoms): 36 s on 8 vCPUs (AMD EPYC).", "r²SCAN single point, with a search for lower states, in our DFT code, 5 runs (84 to 85 atoms): 31 to 72 s each on 8 vCPUs (AMD EPYC, Intel Xeon).", "r²SCAN single point of a reference in our DFT code (1 atoms): 6 s on 8 vCPUs (Intel Xeon).", "G₀W₀ of the host in our DFT code (14 atoms): 8 s on 16 vCPUs (AMD EPYC).", "G₀W₀ of a doped supercell in our DFT code, 3 runs (85 atoms): 52 to 134 s each on 16 vCPUs (AMD EPYC)."]}